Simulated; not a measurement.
{"material": "amorphous Al₃₆Si₃₄Y₃₀ oxynitride with 11% N", "family": "silicate glasses and oxynitrides", "design": {"base": "Al", "second": "Y", "second_percent": 30, "third": "Si", "third_percent": 34, "fourth": null, "fourth_percent": 0, "nitrogen": 11}, "nominal_atomic_percent": {"Al": 13.94, "N": 6.74, "O": 54.54, "Si": 13.16, "Y": 11.61}, "method": "One cell of this glass, which learned potentials quenched from the melt and DFT then relaxed. One cell's values scatter about the glass's. Springs kept the hot anions from pairing. So fast a quench leaves more disorder than a real glass has, and the composition may really crystallise or unmix. VASP then calculated the cells in r²SCAN+rVV10 at one k-point, without spin. A cell counts as relaxed if no force is over 0.15 eV/Å. A learned potential proposes how the ions follow a strain or a field, and directions in which it slides are pinned. That can leave one cell's modulus a fifth too high. The moduli are Voigt's averages, an upper bound. Neighbours are counted within 1.32 times the cation's usual distance to its three nearest anions, and their means are over the cations. The mean bond length averages each kind of bond's median. The formation energy is from the elements' crystals and molecules, whose runs had their own cutoff and k-meshes, with no correction. The electrons' responses are plain r²SCAN's. The spectrum is of independent electrons on a finer mesh, with the empty bands raised by HSE06's shift. Tauc's line is fitted where α is 30,000 to 200,000 per cm, and no gap is given where it ends well below the cells' lowest transitions. The index is at 633 nm, from ε∞ in a finite field, with that spectrum's dispersion.", "check_against_measurements": {"summary": "Against measurements on dense films and bulk glasses of oxides and oxynitrides, this method's mean error, and its root-mean-square error in a change, were: density 1% low and 5% (45 cases); Young's modulus 18% low and 21% (29 cases); index 1% high and 3% (34 cases); dielectric constant κ 3% low and 37% (76 cases); Tauc gap 13% low and 23% (31 cases, and 1 with no value). Over amorphous materials of all sorts, they were 1% high and 2% for 50 bond lengths, and 1% high and 13% for 53 coordination numbers. No formation energy or thermal conductivity was compared.", "properties": {"density": {"bar": "met", "least_change_taken_as_resolved": "12%"}, "Young's modulus": {"bar": "missed, with an error in a change of 21% (23% among films), against a bar of 11% and 64% for predicting no change", "least_change_taken_as_resolved": "26%"}, "refractive index": {"bar": "missed, with an error in a change of 4.1% among films, against a bar of 3.5% and 19% for predicting no change", "least_change_taken_as_resolved": "7%"}, "dielectric constant κ": {"bar": "missed, with an error in a change of 37% (45% among films), against a bar of 15% and 90% for predicting no change", "least_change_taken_as_resolved": "57%"}, "Tauc gap": {"bar": "missed, with an error in a change of 23%, against a bar of 9% and 39% for predicting no change", "least_change_taken_as_resolved": "26%"}, "mean bond length": {"bar": "missed, with an error in a change of 2.7% among films, against a bar of 2% and 22% for predicting no change", "least_change_taken_as_resolved": "4%"}, "mean coordination number": {"bar": "missed, with an error in a change of 13% (15% among films), against a bar of 10% and 69% for predicting no change", "least_change_taken_as_resolved": "17%"}}}, "atoms_in_the_cell": {"Al": 14, "N": 6, "O": 56, "Si": 13, "Y": 12}, "density_g_per_cm3": 3.583, "youngs_modulus_gpa": 111.16, "mean_coordination": 4.949, "mean_bond_length_angstrom": 1.983, "formation_energy_ev_per_atom": -3.126, "static_dielectric_constant": 9.365, "refractive_index": 1.752, "tauc_gap_ev": 5.44, "bulk_modulus_gpa": 92.342, "shear_modulus_gpa": 42.774, "electronic_dielectric_constant": 3.007, "hse06_gap_between_levels_at_gamma_ev": 4.76, "failures": [], "structure_from_the_learned_potential": {"cubic_cell_side_angstrom": 10.905, "positions_angstrom": {"Al": [[3.239, 0.115, 1.49], [4.829, 0.325, 3.867], [2.827, 4.06, 7.48], [0.776, 5.619, 8.213], [1.48, 0.748, 3.276], [7.307, 1.99, 3.535], [9.102, 4.229, 10.043], [6.49, 1.05, 6.404], [5.873, 10.077, 8.37], [0.966, 5.825, 2.612], [0.126, 8.277, 8.114], [10.395, 0.848, 4.999], [10.522, 10.721, 9.853], [9.672, 0.339, 1.766]], "N": [[9.29, 0.415, 8.414], [7.16, 2.652, 6.91], [2.459, 8.336, 4.826], [0.559, 7.665, 2.703], [6.406, 0.794, 4.599], [2.202, 9.939, 2.469]], "O": [[8.472, 2.965, 4.421], [7.983, 0.839, 2.362], [7.548, 5.5, 2.864], [8.956, 4.767, 6.178], [10.529, 0.937, 3.202], [8.967, 4.566, 0.796], [5.333, 0.806, 7.774], [9.15, 7.074, 1.65], [6.913, 9.191, 1.66], [1.04, 4.164, 7.053], [3.7, 4.453, 0.485], [2.184, 4.893, 9.237], [0.198, 0.456, 0.591], [8.948, 7.944, 4.232], [9.078, 10.713, 5.549], [2.996, 7.218, 2.445], [1.372, 7.252, 8.962], [1.014, 0.883, 9.335], [9.39, 2.507, 9.868], [4.993, 5.521, 3.268], [2.992, 0.453, 10.672], [7.701, 7.033, 8.572], [6.718, 9.77, 9.846], [3.426, 10.103, 6.163], [6.905, 1.645, 9.915], [0.951, 10.656, 4.925], [1.316, 5.506, 0.846], [4.762, 7.6, 6.1], [1.205, 9.424, 7.276], [9.424, 8.86, 7.371], [10.303, 2.155, 6.114], [3.671, 2.825, 8.426], [10.613, 8.974, 9.841], [3.509, 7.496, 10.652], [3.41, 3.533, 5.726], [6.561, 6.628, 10.86], [1.647, 5.191, 4.062], [2.13, 1.516, 1.758], [5.063, 9.452, 4.186], [3.01, 5.763, 7.023], [10.712, 6.748, 7.147], [10.384, 4.755, 9.06], [4.835, 0.404, 2.089], [4.318, 9.359, 8.502], [6.566, 4.632, 5.139], [9.485, 9.537, 2.266], [5.329, 5.588, 8.699], [10.221, 5.128, 3.012], [2.071, 1.521, 6.714], [3.356, 1.116, 4.321], [1.322, 2.36, 4.328], [1.426, 2.968, 10.722], [7.476, 4.519, 9.435], [7.139, 10.222, 7.041], [6.254, 3.192, 2.836], [8.816, 0.153, 0.012]], "Si": [[2.216, 4.413, 10.796], [1.842, 9.648, 5.826], [2.604, 2.179, 5.332], [8.939, 5.466, 2.073], [8.801, 10.319, 7.124], [7.802, 3.678, 5.769], [6.319, 4.652, 3.511], [4.104, 8.81, 5.326], [2.081, 8.4, 3.126], [9.837, 8.064, 2.851], [1.558, 1.364, 0.126], [8.435, 1.229, 9.653], [6.746, 5.98, 9.358]], "Y": [[10.837, 4.027, 4.996], [1.502, 7.758, 0.204], [3.737, 7.215, 8.453], [6.484, 0.185, 0.713], [7.988, 8.337, 10.858], [7.504, 9.743, 3.697], [3.491, 5.798, 4.938], [5.789, 3.133, 8.614], [3.155, 0.491, 8.285], [0.017, 2.508, 8.101], [8.706, 6.909, 6.515], [4.598, 6.285, 1.156]]}}, "structure_relaxed_by_dft": {"cubic_cell_side_angstrom": 10.894, "positions_angstrom": {"Al": [[3.231, 0.11, 1.491], [4.818, 0.326, 3.865], [2.827, 4.065, 7.484], [0.778, 5.619, 8.204], [1.474, 0.749, 3.275], [7.304, 1.985, 3.523], [9.098, 4.215, 10.033], [6.486, 1.046, 6.395], [5.872, 10.054, 8.349], [0.958, 5.805, 2.609], [0.127, 8.273, 8.104], [10.381, 0.862, 4.986], [10.495, 10.705, 9.857], [9.657, 0.339, 1.764]], "N": [[9.269, 0.402, 8.406], [7.172, 2.635, 6.918], [2.45, 8.338, 4.84], [0.562, 7.647, 2.715], [6.394, 0.802, 4.592], [2.187, 9.934, 2.477]], "O": [[8.469, 2.952, 4.415], [7.974, 0.83, 2.356], [7.53, 5.51, 2.859], [8.948, 4.768, 6.167], [10.516, 0.936, 3.195], [8.946, 4.543, 0.799], [5.335, 0.796, 7.766], [9.15, 7.066, 1.635], [6.911, 9.17, 1.65], [1.041, 4.161, 7.049], [3.708, 4.478, 0.481], [2.192, 4.898, 9.223], [0.19, 0.465, 0.597], [8.931, 7.935, 4.222], [9.07, 10.706, 5.531], [3.011, 7.226, 2.462], [1.365, 7.248, 8.958], [1.011, 0.868, 9.335], [9.378, 2.498, 9.845], [4.977, 5.503, 3.264], [2.994, 0.444, 10.662], [7.701, 7.037, 8.549], [6.725, 9.76, 9.82], [3.429, 10.107, 6.164], [6.884, 1.643, 9.918], [0.945, 10.652, 4.923], [1.311, 5.503, 0.846], [4.769, 7.591, 6.095], [1.213, 9.435, 7.29], [9.429, 8.854, 7.353], [10.283, 2.158, 6.118], [3.662, 2.82, 8.424], [10.586, 8.951, 9.839], [3.499, 7.5, 10.649], [3.405, 3.528, 5.729], [6.567, 6.625, 10.839], [1.644, 5.179, 4.06], [2.128, 1.516, 1.757], [5.05, 9.442, 4.176], [2.995, 5.768, 7.011], [10.717, 6.746, 7.128], [10.381, 4.766, 9.065], [4.829, 0.385, 2.091], [4.312, 9.342, 8.495], [6.558, 4.609, 5.13], [9.483, 9.525, 2.25], [5.326, 5.586, 8.682], [10.201, 5.126, 3.012], [2.055, 1.515, 6.716], [3.342, 1.116, 4.312], [1.306, 2.355, 4.332], [1.437, 2.967, 10.705], [7.48, 4.515, 9.41], [7.132, 10.194, 7.015], [6.26, 3.186, 2.816], [8.807, 0.15, 0.011]], "Si": [[2.219, 4.419, 10.784], [1.839, 9.653, 5.831], [2.594, 2.176, 5.332], [8.921, 5.46, 2.067], [8.794, 10.309, 7.105], [7.799, 3.664, 5.769], [6.309, 4.641, 3.505], [4.102, 8.806, 5.329], [2.078, 8.396, 3.137], [9.83, 8.056, 2.842], [1.555, 1.362, 0.125], [8.412, 1.223, 9.635], [6.75, 5.976, 9.336]], "Y": [[10.822, 4.033, 5.001], [1.493, 7.764, 0.211], [3.729, 7.205, 8.453], [6.472, 0.173, 0.713], [8.001, 8.333, 10.825], [7.486, 9.719, 3.693], [3.49, 5.795, 4.928], [5.786, 3.129, 8.61], [3.155, 0.488, 8.283], [0.029, 2.499, 8.092], [8.704, 6.907, 6.494], [4.615, 6.305, 1.164]]}}, "run_times": ["melt and quench on the learned potential PET-MAD-S 1.6 (with VASP's single points, to correct its pressure), 6 runs (98 to 101 atoms): 3,329 to 7,121 s each on 4 vCPUs (AMD EPYC, Intel Xeon).", "r²SCAN+rVV10 relaxation in VASP, 6 runs (98 to 101 atoms): 250 to 764 s each on 16 vCPUs (AMD EPYC, Intel Xeon).", "r²SCAN response to a field in VASP, 4 runs (98 to 101 atoms): 748 to 1,692 s each on 16 vCPUs (AMD EPYC, Intel Xeon).", "r²SCAN+rVV10 force constants in VASP, 4 runs (98 to 101 atoms): 542 to 1,120 s each on 16 vCPUs (AMD EPYC, Intel Xeon).", "r²SCAN+rVV10 elastic constants in VASP, 6 runs (98 to 101 atoms): 649 to 2,998 s each on 16 vCPUs (AMD EPYC).", "HSE06 levels in VASP, 4 runs (98 to 101 atoms): 140 to 505 s each on 16 vCPUs (AMD EPYC, Intel Xeon).", "r²SCAN optical spectrum in VASP, 4 runs (98 to 101 atoms): 486 to 562 s each on 16 vCPUs (AMD EPYC, Intel Xeon)."]}